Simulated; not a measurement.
{"formula": "Y2CoNiGa4", "space_group": "Amm2", "property": "electric field gradients and quadrupole couplings", "method": {"name": "r²SCAN", "program": "our DFT code", "known_error": "In our tests on 74 crystals, none a known magnet or with a U, 83 quadrupole couplings lay typically 10% from the measured ones, but small ones can be far off, and in four salts with nearly degenerate d orbitals Fe's Mössbauer splittings were mostly 1.6 to 3 times too large."}, "notes": ["The gradients are for atoms at rest. Vzz is the tensor's principal value of largest size. A coupling is the size of eQVzz/h, for the isotope's tabulated quadrupole moment Q (Stone, IAEA, INDC(NDS)-0833, 2021). A site's number counts its element's sites in the structure's order.", "The gradient at Ni is less sure than the known error says. In our repeats of gradients over 0.3 × 10²¹ V/m² that passed our other checks, our DFT code's and VASP's sizes differed by over a quarter at 17 of 48 sites of Ni and 12 of 44 of Ir, against 4% of all others.", "The gradients are those of the magnetic state, whose order, uneven filling of the orbitals or slight distortion can give a site a gradient or an asymmetry that the structure's symmetry forbids. Where it makes a site's atoms differ, the largest is given. An NQR line leaves out the hyperfine field of that order, which would split it.", "The remaining notes are on the crystal's structure and ground state.", "r²SCAN puts the magnetic metals Cr, Fe and Co too low in energy beside many of their compounds, so one that has been made can seem unstable, most of all where that element is among its competing phases."], "caution": "Some of these results are doubtful; see the notes after them.", "values": {"sites": {"Y1": {"Vzz_1e21_V_per_m2": -6.8, "asymmetry": 0.74}, "Y2": {"Vzz_1e21_V_per_m2": -5.01, "asymmetry": 0.95}, "Co": {"Vzz_1e21_V_per_m2": 2.62, "asymmetry": 0.07, "isotope": "59Co", "quadrupole_coupling_size_MHz": 26.6, "highest_NQR_line_MHz": 5.69}, "Ni": {"Vzz_1e21_V_per_m2": 3.07, "asymmetry": 0.34, "isotope": "61Ni", "quadrupole_coupling_size_MHz": 12.0, "highest_NQR_line_MHz": 6.13}, "Ga1": {"Vzz_1e21_V_per_m2": 6.95, "asymmetry": 0.14, "Vzz_axis": "at 50° to its shortest bond (to Ni)", "isotope": "69Ga", "quadrupole_coupling_size_MHz": 28.8, "highest_NQR_line_MHz": 14.4}, "Ga2": {"Vzz_1e21_V_per_m2": 6.49, "asymmetry": 0.4, "Vzz_axis": "along c", "isotope": "69Ga", "quadrupole_coupling_size_MHz": 26.8, "highest_NQR_line_MHz": 13.8}}}, "structure": {"cell": {"a": 6.664, "b": 4.031, "c": 10.233}, "sites": [["Y", "2a", 0, 0, 0], ["Y", "2b", 0.5, 0, 0.1339], ["Co", "2a", 0, 0, 0.2811], ["Ni", "2b", 0.5, 0, 0.8532], ["Ga", "4c", 0.1944, 0, 0.7183], ["Ga", "4c", 0.3054, 0, 0.4148]], "relaxed_in": "r²SCAN", "starting_structure": "a calculated one from the Open Quantum Materials Database"}, "ground_state": {"method": "r²SCAN", "program": "our DFT code", "energy_above_hull_meV_per_atom": 43, "magnetic_order": "antiferromagnetic"}, "notes_on_the_results": {"notes": ["By Löwdin's projections, Ga1's p orbital along the axis of Vzz holds 0.73 electrons, and the two across it 0.84 each on average; Ga2's p orbital along the axis of Vzz holds 0.74 electrons, and the two across it 0.84 each on average. These counts move charge from anions to cations, so they compare only between sites with like neighbours, and to about 0.03 electron. In our tests an imbalance of under 0.2 electron followed the gradient poorly.", "At Y1, Y2, Co and Ni, a coarser mesh of k-points may change the gradient by up to a quarter, or by 0.04 × 10²¹ V/m² where it is small.", "Where the asymmetry is near 1, Vzz's sign and axis say little.", "The remaining notes are on the crystal's structure and ground state.", "Only some starts reach its moments, and DFT often gives such a metal moments that the real one lacks, so this one's may not be real."]}, "run_times": {"this_property": ["Our DFT code, r²SCAN single point with electric field gradients, 2 runs (16 atoms, spin-polarised): 1.7 min (320 k-points) and 6.3 min (720 k-points) on 16 vCPUs (AMD EPYC).", "Our DFT code, r²SCAN single point (16 atoms, 384 k-points, spin-polarised): 2.5 min on 16 vCPUs (AMD EPYC).", "Together these used 2.8 vCPU-hours."]}}